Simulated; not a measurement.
{"formula": "NaMnIn2Cl5", "space_group": "Cmc2_1", "property": "effective masses", "method": {"name": "r²SCAN+U+rVV10 without spin–orbit coupling or phonons, as the bare bands' conductivity masses, averaged over each edge's carriers at 300 K", "program": "The DFT code and BoltzTraP2 26.3.1", "known_error": "We have no test on magnets, whose masses depend strongly on the functional and the U."}, "notes": ["A carrier's mass is the harmonic mean over directions.", "The distance to the next band is the least at one k-point, among the states within 0.1 eV of the edge.", "Spin–orbit coupling on its heavy atoms can change the masses markedly.", "The moments are held in their order, which a real crystal may have lost at 300 K. Another order, even of nearly the same energy, can halve or double a heavy mass.", "Values are capped at 50 mₑ. A heavier mass is only rough, and the interpolation's noise can make it far too light.", "These masses can depend strongly on the U, and with the same U two codes differed by a quarter in one of our tests. Real carriers in such a crystal may hop as small polarons, which are left out.", "The remaining notes are on the crystal's structure and ground state.", "In our tests on five chlorides and bromides, the gap in r²SCAN with a U was up to 1.5 eV too narrow.", "r²SCAN+U+rVV10 can choose the wrong magnetic order, or give one to a crystal that really has none."], "caution": "The crystal's structure or ground state is in some doubt; see the notes after the results.", "values": {"electron_mass_mₑ": 0.69, "electron_masses_by_direction_mₑ": {"along a": 0.37, "along c": 0.61, "along b": "over 50"}, "electron_density_of_states_mass_mₑ": 1.6, "effective_density_of_conduction_states_at_300_K_per_cm3": 5.3e+19, "distance_to_the_next_conduction_band_of_its_spin_eV": 0.23, "hole_mass_mₑ": 1.7, "hole_masses_by_direction_mₑ": {"along a": 1.2, "along c": 1.3, "along b": 6.5}, "hole_density_of_states_mass_mₑ": 2.3, "effective_density_of_valence_states_at_300_K_per_cm3": 8.8e+19, "distance_to_the_next_valence_band_of_its_spin_eV": 0.0}, "structure": {"cell": {"a": 4.047, "b": 17.22, "c": 13.424}, "sites": [["Na", "4a", 0, 0.2128, 0], ["Mn", "4a", 0, 0.4787, 0.4373], ["In", "4a", 0, 0.1106, 0.6754], ["In", "4a", 0, 0.1583, 0.2909], ["Cl", "4a", 0, 0.0477, 1.0345], ["Cl", "4a", 0, 0.2813, 0.6397], ["Cl", "4a", 0, 0.3391, 0.3738], ["Cl", "4a", 0, 0.3795, 0.9977], ["Cl", "4a", 0, 0.4765, 0.7679]], "relaxed_in": "r²SCAN+U+rVV10 (U = 1.7 eV on Mn)", "starting_structure": "a calculated one from the Alexandria database"}, "ground_state": {"method": "r²SCAN+U+rVV10", "program": "dft", "energy_above_hull_meV_per_atom": 48, "magnetic_order": "antiferromagnetic"}, "notes_on_the_results": {"notes": ["Electrons: 0.37 mₑ along a, 0.61 along c and 60 along b, with a harmonic mean of 0.69. Their density-of-states mass, with all bands and valleys, is 1.64 mₑ. At the edge's own wavevector, the next band of its spin lies 0.34 eV higher. Among the states within 0.1 eV of the edge, that vertical distance falls to about 0.23 eV.", "The magnetic cell is twice as large as the crystal's primitive cell. That folds the bands, so the next band can be the same one, brought from another wavevector.", "The remaining notes are on the crystal's structure and ground state.", "The crystal's relaxation moved far from the starting structure."]}, "run_times": {"this_property": ["r²SCAN+U+rVV10 single point with band energies, 8 runs (36 atoms, 48 k-points, spin-polarised): from 69 s (bands at 1 k-point) to 24 min (bands at 160 k-points) on 16 vCPUs (Intel Xeon), summing to 76 min.", "BoltzTraP2, band interpolation and Boltzmann transport (36 atoms, 16 bands, 410 irreducible k-points): 4 s on 4 vCPUs (Intel Xeon).", "Together these used 20 vCPU-hours."]}}